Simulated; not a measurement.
{"formula": "MgTi4S8", "space_group": "R-3m", "property": "band gap", "method": {"name": "HSE06, without phonons or spin–orbit coupling", "program": "dft", "known_error": "In our tests HSE06 left no gap in two magnets that are measured to have one of about 1 eV or more."}, "notes": ["The calculation keeps the crystal's symmetry, so it could miss a gap that needs orbitals or charges to order, or atoms to pair.", "The remaining notes are on the crystal's structure and ground state.", "Without a U, r²SCAN can turn an insulating sulfide or selenide with moments into a metal, as r²SCAN did GaV₄S₈ in our tests, though most such metals had no gap in HSE06 either.", "r²SCAN can give a metal moments that are too large, or that the real one lacks, and can choose the wrong order."], "caution": "Some of these results are doubtful; see the notes after them.", "values": {"band_gap_eV": 0.0, "sizes_of_the_largest_moments_within_atomic_spheres_μB": {"Ti": 0.75}}, "structure": {"cell": {"a": 7.049, "c": 17.155}, "sites": [["Mg", "3a", 0, 0, 0], ["Ti", "3b", 0, 0, 0.5], ["Ti", "9e", 0.5, 0, 0], ["S", "6c", 0, 0, 0.255], ["S", "18h", 0.1621, 0.8379, 0.5839]], "relaxed_in": "r²SCAN", "starting_structure": "a calculated one from the Alexandria database"}, "ground_state": {"method": "r²SCAN", "program": "dft", "energy_above_hull_meV_per_atom": 28, "band_gap_eV": 0.0, "magnetic_order": "ferromagnetic"}, "notes_on_the_results": {"notes": ["It isn't counted as a half-metal in HSE06: the minority spin has a gap of 0.84 eV, but the Fermi level lies at or beyond its upper edge.", "HSE06's state is the lower of two that were found with the d or f orbitals filled differently, by 5 meV per atom.", "HSE06's run for the gap ends with other moments than the ground state's: the net moment per formula unit goes from 1.37 to 1.99 μB.", "The remaining notes are on the crystal's structure and ground state.", "Another structure of this formula, one from Alexandria in space group C2/m, lies 27 meV per atom below the crystal."]}, "run_times": {"this_property": ["HSE06 single point with band energies, 2 runs (13 atoms, 4×4×4 k-mesh, bands at 5 k-points, spin-polarised): 44 s to 2.3 min each on 16 vCPUs.", "PBEsol+U single point (13 atoms, 2×2×2 k-mesh, spin-polarised): 12 s on 4 vCPUs (Intel Xeon).", "PBEsol+U search for the lowest filling of the orbitals (13 atoms, 2×2×2 k-mesh, spin-polarised, light settings): 96 s on 4 vCPUs (Intel Xeon).", "PBEsol+U single point (13 atoms, 2×2×2 k-mesh, spin-polarised): 7 s on 4 vCPUs (Intel Xeon).", "Together these used 56 vCPU-minutes."]}}